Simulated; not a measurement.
{"formula": "Ca3Ga2P4", "space_group": "C2/c", "property": "refractive index and optical absorption", "method": {"name": "r²SCAN by independent particles, moved to HSE06's gap, without excitons, local fields, phonons or spin–orbit coupling", "program": "dft", "known_error": "In our tests on 54 crystals with direct gaps over 1.2 eV, it missed the refractive index measured below the gap by 3% on average, while Abbe numbers were about a quarter too high, and absorption near the edge was often only half the measured."}, "notes": ["The onsets share the error of HSE06's gap. In our tests on 150 semiconductors to which it gave 1 to 4 eV, HSE06 missed the measured gap by 0.3 eV on average, and was up to about 1 eV too narrow in ionic ones.", "The remaining notes are on the crystal's structure and ground state.", "The gap in r²SCAN is typically 20 to 30% too narrow, by our tests."], "caution": "Some of these results are doubtful; see the notes after them.", "structure": {"cell": {"a": 12.619, "b": 9.853, "c": 6.451, "beta": 91.01}, "sites": [["Ca", "4e", 0, 0.1005, 0.25], ["Ca", "8f", 0.1215, 0.3728, 0.9758], ["Ga", "8f", 0.2026, 0.1214, 0.5917], ["P", "8f", 0.114, 0.328, 0.4786], ["P", "8f", 0.1538, 0.0879, 0.938]], "relaxed_in": "r²SCAN", "starting_structure": "a calculated one from the Materials Project"}, "values": {"refractive_index_at_long_wavelengths": 2.92, "electronic_permittivity": 8.52, "refractive_index_at_589_nm": 3.32, "refractive_index_at_589_nm_by_polarisation": {"at 41° from c": 3.15, "at 40° from a": 3.35, "along b": 3.45}, "birefringence_at_long_wavelengths": 0.195, "birefringence_at_589_nm": 0.3, "abbe_number": null, "onset_of_direct_absorption_at_1_per_μm_eV": 2.36, "onset_above_band_gap_eV": 0.68, "onset_of_direct_absorption_at_10_per_μm_eV": 2.77, "direct_absorption_at_589_nm_per_μm": 0.3, "efficiency_of_an_ideal_solar_cell_0.5_μm_thick_by_direct_absorption_percent": 13.1}, "ground_state": {"method": "r²SCAN", "program": "dft", "energy_above_hull_meV_per_atom": 0, "magnetic_order": "none"}, "notes_on_the_results": {"notes": ["Every transition is moved up by 0.38 eV, which makes the least direct gap 1.79 eV, as in HSE06. The band gap in HSE06 is 1.68 eV, and without phonons nothing is absorbed between the two.", "The transition across r²SCAN's least direct gap, at Γ, is forbidden or nearly so: its Kane energy 2|p|²/m is under 0.01 eV. The first transition at that point whose mean Kane energy is 1 eV or more lies 0.64 eV higher.", "Direct absorption that is under 1 per μm, but can still matter in a thick piece, begins at the least direct gap of 1.79 eV.", "Some polarisation reaches 1 per μm at 2.31 eV, and at 2.51 eV all of them do, a spread of 0.20 eV.", "Up to 9 eV, the mean ε₂, smoothed, has a peak of 15 at 4.6 eV.", "Light of 589 nm lies above the direct gap, so the index there is the real part of a complex one, which we haven't tested and which can change fast with the wavelength. The mean index rises by 0.4675 from 656 to 486 nm, for an Abbe number of 5.0, which doesn't count, since the crystal absorbs at or near those wavelengths.", "Sunlight (AM1.5G) offers 23.0 mA/cm² above the band gap of 1.68 eV, of which a film 500 nm thick on a mirror, with no reflection at its front, absorbs 10.5. With only the radiative loss of a perfect absorber with that gap, a film's efficiency would be 13.1%."]}, "run_times": {"this_property": ["HSE06 single point with band energies (18 atoms, 50 k-points, bands at 3 k-points): 1.9 min on 32 vCPUs (AMD EPYC).", "r²SCAN single point with independent-particle optics, 2 runs (18 atoms, 48 k-points): 17 s (1 k-point for the optics, 57 empty bands) and 10 min (105 empty bands) on 4 vCPUs (AMD EPYC).", "Together these used 1.7 vCPU-hours."]}}